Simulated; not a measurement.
{"formula": "Rb3NaNp2Te6", "space_group": "C2/m", "property": "orbital make-up of the electronic states", "method": {"name": "r²SCAN+rVV10, with Löwdin's projections of the states", "program": "our DFT code", "known_error": "In our tests on 61 crystals, our DFT code and VASP agreed within 0.05 eV on a centre and 1 point on a share nine times in ten, but another choice of orbitals often changes a share by 10 to 60% of itself, and typically moves a centre by 0.1 eV, or by 0.3 for an early metal's d and 0.7 for a metal's p."}, "notes": ["Our DFT code projects the states on free atoms' orbitals, made orthogonal by Löwdin's method, and our own script averages over energy, so counts and shares are approximate.", "A shell's centre is the mean energy of the middle 80% of its filled states, over all its element's atoms, and its marks are the means around their 10% and 90% points. Its count includes its share of the bonds, so a formally empty shell has one too.", "Energies are from the valence-band top, and states are counted down to −12 eV, or −17 for Rb 4p, Np 6d, Te 5s and Te 5p. A shell may have gaps between its marks, so its centre is a mean and needn't be a level. Weight in a distant band can pull a mark far out, and the centre too.", "In reality the 5f states of Np are much changed by spin–orbit coupling and by correlation, which are left out, so their figures are only a rough guide.", "The shares of the highest filled and the lowest empty state are means over any states that are degenerate with them. Those within 0.3 eV can differ, since a flatter band nearby can outweigh that state.", "The rest of the states lies in shells that aren't named, such as most elements' outer s, or in no orbital, as between the atoms. Most metals' empty p shells aren't projected on, so their neighbours' counts and shares take in part of that weight.", "The d shell of Np is wide enough to take in part of the neighbours' states, so its weight in the filled states can be too high.", "These states are calculated without spin–orbit coupling, which would split Rb 4p and Te 5p.", "The remaining notes are on the crystal's structure and ground state.", "A partly filled 5f shell has several states in r²SCAN, and a calculation can end in one that is up to 0.1 eV per atom above the lowest, with another gap and another ranking of the magnetic orders.", "The ground state's moments on neptunium are the spins alone, without the orbital moments that spin–orbit coupling brings. The real moments on neptunium, and their order, may be quite different, or they may vanish.", "With moments on an open 5f shell, the gap in r²SCAN+rVV10 was typically one to two thirds of HSE06's in our tests, both without spin–orbit coupling, which may narrow them.", "With spin–orbit coupling a gap in r²SCAN+rVV10 is usually too narrow, so it needn't be nearer the real one than the gap without.", "r²SCAN+rVV10 can choose the wrong magnetic order, or give one to a crystal that really has none."], "caution": "The crystal's structure or ground state is in some doubt; see the notes after the results.", "structure": {"cell": {"a": 7.925, "b": 13.712, "c": 8.767, "beta": 107.39}, "sites": [["Rb", "2a", 0, 0, 0], ["Rb", "4g", 0, 0.3427, 0], ["Na", "2d", 0, 0.5, 0.5], ["Np", "4h", 0, 0.1677, 0.5], ["Te", "4i", 0.2142, 0, 0.698], ["Te", "8j", 0.2449, 0.3231, 0.7037]], "relaxed_in": "r²SCAN+rVV10", "starting_structure": "a calculated one from the Alexandria database"}, "values": {"filled_shells": {"Rb 4p": {"electrons_per_atom": 6.0, "centre_eV": -10.78, "lower_mark_eV": -11.0, "upper_mark_eV": -10.4}, "Np 6d": {"electrons_per_atom": 2.3, "centre_eV": null, "lower_mark_eV": null, "upper_mark_eV": -0.8}, "Np 5f": {"electrons_per_atom": 4.0, "centre_eV": -0.75, "lower_mark_eV": -1.3, "upper_mark_eV": -0.2}, "Te 5s": {"electrons_per_atom": 1.7, "centre_eV": -9.56, "lower_mark_eV": -10.3, "upper_mark_eV": -9.2}, "Te 5p": {"electrons_per_atom": 4.7, "centre_eV": -1.15, "lower_mark_eV": -2.3, "upper_mark_eV": -0.2}}, "shares_within_0.3_eV_of_the_valence_band_top_percent": {"Te 5p": 72, "Np 5f": 23, "Np 6d": 2, "the rest": 2}, "shares_within_0.3_eV_of_the_conduction_band_bottom_percent": {"Np 5f": 82, "Te 5p": 13, "Np 6d": 2, "Te 5s": 1, "the rest": 2}, "shares_of_the_highest_filled_state_percent": {"Te 5p": 68, "Np 5f": 30, "Np 6d": 1, "the rest": 2}, "shares_of_the_lowest_empty_state_percent": {"Np 5f": 89, "Te 5p": 5, "Np 6d": 3, "Te 5s": 1, "the rest": 1}}, "ground_state": {"method": "r²SCAN+rVV10", "program": "our DFT code", "energy_above_hull_meV_per_atom": 27, "magnetic_order": "antiferromagnetic"}, "notes_on_the_results": {"notes": ["Part of Np 6d lies far down, among the s bands, which pull its lower mark down to −9.6 eV, and can pull its centre too, which comes out at −2.48 eV, so neither is given as a value.", "The highest energy at which Rb 4p holds most of the states is −10.66 eV, and the next band begins 0.30 eV above that.", "The remaining notes are on the crystal's structure and ground state.", "The ground state's band edges weren't searched for again with spin–orbit coupling, so its gap with that may be too wide."]}, "run_times": {"this_property": ["Our DFT code, r²SCAN+rVV10 single point with density of states (24 atoms, 48 k-points, 240-point k-mesh for the density of states, spin-polarised): 33 min on 32 vCPUs (Intel Xeon)."]}}